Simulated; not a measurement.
{"material": "amorphous Hf₄₉La₂₁Zr₁₇Al₁₃ oxynitride with 6% N", "nominal_atomic_percent": {"Al": 4.68, "Hf": 17.65, "La": 7.56, "N": 3.84, "O": 60.15, "Zr": 6.12}, "how_its_cells_were_made": "The learned potential PET-MAD-S 1.6 cooled 6 melts of about 99 atoms (starting temperature 4100 to 4500 K) at 89 to 99 K/ps, with its pressure corrected to DFT's, to 45% of their starting temperature, and then to 300 K in a few ps. VASP, in r²SCAN+rVV10 without spin, then relaxed each glass's atoms and volume at 0 K. Springs kept the hot anions from pairing. So fast a quench leaves more disorder than a real glass has, and the composition may really crystallise or unmix.", "cell": "Number 3 of 6. One cell's values scatter about the glass's.", "atoms_in_the_cell": {"Al": 5, "Hf": 17, "La": 8, "N": 3, "O": 61, "Zr": 6}, "structure": {"method": "A learned potential's quench, last relaxed in r²SCAN+rVV10 by our DFT code.", "cubic_cell_side_angstrom": 11.077, "positions_angstrom": {"Al": [[2.24, 4.08, 7.54], [9.24, 4.5, 10.84], [0.6, 3.24, 4.73], [6.9, 9.32, 5.06], [6.79, 3.13, 6.22]], "Hf": [[10.69, 2.55, 7.64], [5.48, 10.95, 7.29], [10.41, 10.39, 9.54], [8.48, 11.05, 2.13], [1.54, 10.6, 6.87], [7.37, 7.86, 7.72], [9.09, 0.46, 6.03], [3.82, 9.19, 0.75], [7.02, 10.09, 10.18], [0.43, 8.5, 2.19], [1.42, 7.14, 10.71], [9.09, 7.65, 10.86], [10.91, 2.22, 0.41], [4.14, 6.58, 2.47], [10.68, 5.81, 8.07], [4.87, 4.75, 7.87], [0.53, 5.32, 2.12]], "La": [[1.91, 6.3, 5.14], [3.6, 7.95, 8.03], [3.71, 2.25, 4.83], [9.32, 5.92, 5.17], [2.81, 1.28, 9.75], [6.74, 3.8, 2.51], [7.67, 2.24, 9.25], [0.41, 0.39, 3.72]], "N": [[5.75, 10.04, 0.7], [6.14, 6.37, 3.11], [4.64, 2.81, 2.76]], "O": [[1.57, 2.43, 3.51], [1.22, 6.82, 8.82], [7.85, 6.68, 1.07], [10.71, 2.06, 5.61], [9.91, 4.31, 6.92], [2.49, 8.82, 6.1], [5.25, 9.63, 5.64], [7.26, 9.59, 3.38], [4.05, 6.94, 4.57], [8.5, 0.34, 10.68], [1.7, 2.67, 0.6], [3.59, 3.22, 8.25], [4.39, 2.32, 0.16], [3.22, 11.04, 0.72], [9.83, 3.07, 9.88], [3.07, 5.66, 7.25], [0.45, 0.73, 10.37], [4.48, 8.67, 2.72], [2.99, 8.41, 10.17], [0.08, 6.62, 6.32], [8.76, 9.08, 9.24], [8.19, 9.2, 0.85], [10.06, 1.24, 1.86], [3.59, 10.79, 7.85], [0.8, 4.06, 8.49], [7.33, 7.64, 5.48], [4.73, 5.77, 9.55], [4.38, 0.19, 3.43], [9.75, 0.74, 8.15], [5.7, 1.59, 6.22], [10.98, 8.84, 10.96], [5.14, 7.43, 0.71], [8.9, 6.71, 7.47], [5.07, 4.26, 5.8], [7.66, 10.11, 6.48], [1.79, 5.34, 0.44], [5.72, 6.66, 7.21], [0.81, 9.72, 8.49], [10.18, 4.12, 1.2], [1.35, 1.46, 7.68], [7.39, 4.33, 4.91], [7.0, 1.42, 1.92], [2.48, 0.24, 5.18], [10.9, 4.56, 3.94], [1.77, 9.54, 3.26], [4.86, 4.99, 1.2], [2.57, 5.21, 2.89], [1.83, 3.82, 5.85], [7.5, 4.2, 10.99], [6.64, 3.85, 7.9], [5.95, 9.21, 8.49], [10.78, 6.82, 1.03], [7.26, 7.18, 9.7], [2.36, 7.75, 1.48], [8.81, 0.54, 4.09], [9.73, 5.9, 9.94], [6.16, 0.56, 9.1], [0.23, 6.98, 3.44], [10.86, 10.51, 5.86], [10.11, 9.77, 2.58], [8.22, 2.14, 6.77]], "Zr": [[4.99, 0.93, 1.66], [6.18, 5.89, 10.85], [5.85, 6.09, 5.1], [6.65, 8.26, 1.96], [3.35, 3.63, 1.38], [3.52, 9.67, 4.37]]}}, "density": {"method": "The volume that VASP's r²SCAN+rVV10 gave after the learned potential's quench.", "known_error": "It was 4% from the measured density (root mean square) in 45 oxide glasses and dense films.", "g_per_cm3": 7.14}, "thermal_conductivity": {"method": "Calculated by the harmonic theory of Allen and Feldman, in r²SCAN+rVV10 without spin, by our plane-wave PAW DFT code. That relaxed the cell's atoms again at its volume, to 0.003 eV/Å, and found its force constants by perturbation theory, at 500 eV and Γ. They were interpolated to 4×4×4 wavevectors, with the long-ranged forces of the Born charges. A mode's diffusivity sums its couplings to the others by the heat flux, and we gave that sum's delta function a Gaussian's standard deviation of 1.1 meV, which is four spacings of the lower half of the modes. The modes have Bose–Einstein statistics, and the structure is frozen at every temperature. Anharmonicity, the long free paths of sound waves, any electrons' heat and a film's interfaces are left out.", "known_error": "It usually reads low, and it failed its check on films. For about 55 bulk oxide glasses at room temperature, it gave a median 0.8 of the measured value, and 0.65 to 1.1 for eight in ten. About a quarter of those were measured as diffusivities, which we multiplied by our own heat capacities. For 19 oxide and nitride films the median was 0.8 too, but that range was 0.5 to 1.6, and it predicted the changes between one laboratory's films no better than assuming none. In–Zn and In–Ga–Zn oxides read 0.45 to 0.75, and no oxide of Hf or Zr could be checked. Other temperatures are nearly unchecked, and the cold values can be much lower still, as Si₃N₄'s was at 100 K.", "at_300_k_w_per_m_k": 0.762, "along_x_y_and_z_at_300_k_w_per_m_k": [0.737, 0.776, 0.773], "by_temperature_w_per_m_k": {"100 K": 0.373, "150 K": 0.517, "200 K": 0.626, "250 K": 0.705, "300 K": 0.762, "400 K": 0.833, "500 K": 0.873, "600 K": 0.896}}, "dielectric_response": {"method": "Perturbation theory in r²SCAN+rVV10 by our DFT code, on a shifted 2×2×2 mesh, with the ions' part from the harmonic modes at Γ. One soft mode can dominate that part in a cell.", "known_error": "These weren't themselves checked against measurements. In 356 oxide cells both constants were a median 2% above those of a method in VASP, whose static constant erred by about 25% against measured oxides. That one was 1.6 to 1.8 times too high for five of nine films with much La or Zr, and only 0.4 to 0.6 of the four highest measured constants, those of Nb₂O₅, SrTa₂O₆, LaLuO₃ and a bismuth borate.", "electronic_dielectric_constant": 4.22, "static_dielectric_constant": 20.1, "mean_born_charges_e": {"Al": 2.8, "Hf": 4.85, "La": 4.16, "N": -3.13, "O": -2.45, "Zr": 4.87}}, "run_times": ["r²SCAN+rVV10 relaxation, perturbation theory with a field and Allen–Feldman sums in our DFT code (100 atoms): 772 s on 16 vCPUs (AMD EPYC)."]}